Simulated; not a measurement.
{"series": "Capture at the levels of Cr_Si in α-quartz SiO₂", "what_changes": "the charge", "about": "These values are gathered from the members' own records, and the series may have further members that aren't given here. A pair of members is compared in the methods that have both. The methods disagree on it if two put it in opposite orders, each by more than any stated margin, and it's otherwise too close to tell if one is within that margin. Signs are counted likewise. A percentage is null where the mean size is within the margin. Agreement between methods doesn't show that they're right.", "quantities": [{"quantity": "the level above the valence band, in eV", "methods_and_checks": ["DFT, in supercells of 120 to 224 sites, with the screened hybrid HSE06, r²SCAN with 1/ε∞ of exact exchange (DD-r²SCAN), the middle-range hybrid HISS and plain r²SCAN. Each has its own band edges and its own curves, along the line between the two charges' minima. A small v is a vacancy. HSE06's levels passed their lab check, missing 55 measured ones, mostly in Si, Ge and GaN, by 0.13 eV on average (10% of the gap), while HISS's and r²SCAN's failed it. HSE06's differences within a host missed by 0.14 eV, nearly their own mean size, its only three in oxides were about 0.4 eV too shallow, and no gate oxide or silicon nitride was checked."], "members": [{"member": "(+1/0)", "note": "Its own record has further notes.", "HSE06": 1.58, "DD-r²SCAN": 2.27, "HISS": 1.75, "r²SCAN": 1.24}, {"member": "(0/-1)", "note": "Its own record has further notes.", "HSE06": 4.7, "DD-r²SCAN": 5.68, "HISS": 5.0, "r²SCAN": 4.18}, {"member": "(-1/-2)", "note": "Its own record has further notes. It's outside the gap in r²SCAN.", "HSE06": 7.28, "DD-r²SCAN": 8.88, "HISS": 7.85, "r²SCAN": 6.65}], "agreement": {"margin": 0.03, "all methods": {"on_each_member's_sign": {"agree": 3, "disagree": 0}, "on_each_pair's_order": {"agree": 3, "disagree": 0}}, "DD-r²SCAN against HSE06": {"on_each_member's_sign": {"agree": 3, "disagree": 0}, "on_each_pair's_order": {"agree": 3, "disagree": 0}, "mean_difference": 1.09, "mean_absolute_difference_as_percent_of_the_mean_size": 24.1, "mean_absolute_difference_in_changes_between_members_as_percent_of_their_mean_size": 16.0}, "HISS against HSE06": {"on_each_member's_sign": {"agree": 3, "disagree": 0}, "on_each_pair's_order": {"agree": 3, "disagree": 0}, "mean_difference": 0.347, "mean_absolute_difference_as_percent_of_the_mean_size": 7.7, "mean_absolute_difference_in_changes_between_members_as_percent_of_their_mean_size": 7.0}, "r²SCAN against HSE06": {"on_each_member's_sign": {"agree": 3, "disagree": 0}, "on_each_pair's_order": {"agree": 3, "disagree": 0}, "mean_difference": -0.497, "mean_absolute_difference_as_percent_of_the_mean_size": 11.0, "mean_absolute_difference_in_changes_between_members_as_percent_of_their_mean_size": 5.1}}}, {"quantity": "the mean of the two charges' relaxation energies, in eV", "methods_and_checks": ["DFT, in supercells of 120 to 224 sites, with the screened hybrid HSE06, r²SCAN with 1/ε∞ of exact exchange (DD-r²SCAN), the middle-range hybrid HISS and plain r²SCAN. Each has its own band edges and its own curves, along the line between the two charges' minima. A small v is a vacancy. These missed their lab check: 20 in HSE06, mostly in GaN, were too large by 0.17 eV on average (53% of their mean), as an offset and not a factor, though changes within a host were good to 28%."], "members": [{"member": "(+1/0)", "note": "Its own record has further notes.", "HSE06": 1.13, "DD-r²SCAN": 1.27, "HISS": 1.23, "r²SCAN": 1.01}, {"member": "(0/-1)", "note": "Its own record has further notes.", "HSE06": 1.61, "DD-r²SCAN": 1.81, "HISS": 1.73, "r²SCAN": 1.5}, {"member": "(-1/-2)", "note": "Its own record has further notes. In r²SCAN the relaxation energy of Cr_Si(-2) is from a calculated point that the curves leave out, where the carrier has partly spread.", "HSE06": 1.47, "DD-r²SCAN": 1.6, "HISS": 1.56, "r²SCAN": 1.29}], "agreement": {"margin": 0.03, "all methods": {"on_each_member's_sign": {"agree": 3, "disagree": 0}, "on_each_pair's_order": {"agree": 3, "disagree": 0}}, "DD-r²SCAN against HSE06": {"on_each_member's_sign": {"agree": 3, "disagree": 0}, "on_each_pair's_order": {"agree": 3, "disagree": 0}, "mean_difference": 0.157, "mean_absolute_difference_as_percent_of_the_mean_size": 11.2, "mean_absolute_difference_in_changes_between_members_as_percent_of_their_mean_size": 14.6}, "HISS against HSE06": {"on_each_member's_sign": {"agree": 3, "disagree": 0}, "on_each_pair's_order": {"agree": 3, "disagree": 0}, "mean_difference": 0.103, "mean_absolute_difference_as_percent_of_the_mean_size": 7.4, "mean_absolute_difference_in_changes_between_members_as_percent_of_their_mean_size": 6.2}, "r²SCAN against HSE06": {"on_each_member's_sign": {"agree": 3, "disagree": 0}, "on_each_pair's_order": {"agree": 3, "disagree": 0}, "mean_difference": -0.137, "mean_absolute_difference_as_percent_of_the_mean_size": 9.7, "mean_absolute_difference_in_changes_between_members_as_percent_of_their_mean_size": 14.6}}}, {"quantity": "the classical barrier to capturing an electron, in eV, where the level is in the gap and the curves give one under 2.5", "methods_and_checks": ["DFT, in supercells of 120 to 224 sites, with the screened hybrid HSE06, r²SCAN with 1/ε∞ of exact exchange (DD-r²SCAN), the middle-range hybrid HISS and plain r²SCAN. Each has its own band edges and its own curves, along the line between the two charges' minima. A small v is a vacancy. These missed their lab check: half of 16 in HSE06 were 0.12 to 2.3 eV where the measured activation energy is under 0.09, so a high one doesn't show that the real capture is slow."], "members": [{"member": "(+1/0)", "note": "Its own record has further notes. HSE06's is over 2.5."}, {"member": "(0/-1)", "note": "Its own record has further notes. HSE06's, DD-r²SCAN's, HISS's and r²SCAN's rest on an extended curve."}, {"member": "(-1/-2)", "note": "Its own record has further notes.", "DD-r²SCAN": 0.0, "HISS": 0.03}]}, {"quantity": "the classical barrier to capturing a hole, in eV, where the level is in the gap and the curves give one under 2.5", "methods_and_checks": ["DFT, in supercells of 120 to 224 sites, with the screened hybrid HSE06, r²SCAN with 1/ε∞ of exact exchange (DD-r²SCAN), the middle-range hybrid HISS and plain r²SCAN. Each has its own band edges and its own curves, along the line between the two charges' minima. A small v is a vacancy. These missed their lab check: half of 16 in HSE06 were 0.12 to 2.3 eV where the measured activation energy is under 0.09, so a high one doesn't show that the real capture is slow."], "members": [{"member": "(+1/0)", "note": "Its own record has further notes. DD-r²SCAN's and r²SCAN's rest on an extended curve.", "HSE06": 0.06, "HISS": 0.07, "r²SCAN": 0.02}, {"member": "(0/-1)", "note": "Its own record has further notes. r²SCAN's rests on an extended curve."}, {"member": "(-1/-2)", "note": "Its own record has further notes. HSE06's is over 2.5."}]}]}